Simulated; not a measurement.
{"formula": "Ga7BN8", "space_group": "Cm", "property": "band gap", "method": {"name": "HSE06, without phonons or spin–orbit coupling, but for the values that name the coupling", "program": "dft", "known_error": "In our tests on 150 semiconductors to which it gave 1 to 4 eV, HSE06 missed the measured gap by 0.3 eV on average, and was up to about 1 eV too narrow in ionic ones."}, "notes": ["Whether the gap is direct is left open, since the calculated cell is nearly 4 copies of a smaller one, whose bands it folds together."], "structure": {"cell": {"a": 10.127, "b": 6.215, "c": 7.377, "beta": 133.1}, "sites": [["Ga", "2a", 0, 0, 0], ["Ga", "2a", 0.0972, 0, 0.6761], ["Ga", "2a", 0.5184, 0, 0.0025], ["Ga", "4b", 0.2661, 0.2506, 0.5136], ["Ga", "4b", 0.3446, 0.2446, 0.1737], ["B", "2a", 0.5934, 0, 0.6744], ["N", "2a", 0.3287, 0, 0.0038], ["N", "2a", 0.4301, 0, 0.6711], ["N", "2a", 0.792, 0, 0.9683], ["N", "2a", 0.9101, 0, 0.6752], ["N", "4b", 0.0777, 0.2775, 0.5267], ["N", "4b", 0.1548, 0.2452, 0.1754]], "relaxed_in": "r²SCAN", "starting_structure": "an ordered model of a disordered alloy, made by putting other elements into a structure from the Materials Project or the Crystallography Open Database and relaxing it with the learned potential PET-OMat"}, "values": {"band_gap_eV": 3.4, "gap_type": null, "least_direct_gap_eV": null, "band_gap_with_spin_orbit_eV": 3.4}, "ground_state": {"method": "r²SCAN", "program": "dft", "energy_above_hull_meV_per_atom": 136, "band_gap_eV": 2.54, "magnetic_order": "none"}, "notes_on_the_results": {"notes": ["Spin–orbit coupling doesn't change the gap in r²SCAN on this structure, and so is taken not to change HSE06's."]}, "run_times": {"this_property": ["HSE06 single point with band energies (16 atoms, 63 k-points, bands at 2 k-points): 25 s on 16 vCPUs (AMD EPYC).", "r²SCAN+SOC single point with band energies (16 atoms, 63 k-points, with a search for the band edges over many further k-points): 24 s on 16 vCPUs (AMD EPYC).", "Together these used 13 vCPU-minutes.", "Of these, the runs added for a study of the band edges with spin–orbit coupling (methods run: r²SCAN+SOC) used 6.4 vCPU-minutes.", "A calculation may also rest on runs that weren't added for it."]}}